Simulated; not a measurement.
{"formula": "AlTa3N4", "space_group": "Pm-3m", "property": "thermal expansion", "method": {"name": "harmonic phonons by finite displacements in r²SCAN", "program": "Our DFT code for the forces and phonopy 4.13 for the interpolation, with our own scripts for the force constants and sums", "known_error": "In our tests of r²SCAN, 11 of 136 crystals with a measured structure had an imaginary mode, and in 7 crystals whose lowest mode was at 20i to 73i cm⁻¹, VASP's lay within 9 cm⁻¹ of it."}, "notes": ["The electrons are smeared by 0.15 eV, which weakens any anomaly that comes from the Fermi surface.", "In a metal an imaginary mode can depend on the functional: in our test on a compound without moments, one of about 70i cm⁻¹ in r²SCAN was a real 75 in PBEsol.", "The k-points can move a metal's low modes far: in our tests a denser mesh raised one by half in one metal, and made a large imaginary one real in another.", "The values leave out spin–orbit coupling."], "caution": "Some of these results are doubtful; see the notes after them.", "structure": {"cell": {"a": 4.356}, "sites": [["Al", "1a", 0, 0, 0], ["Ta", "3c", 0, 0.5, 0.5], ["N", "1b", 0.5, 0.5, 0.5], ["N", "3d", 0.5, 0, 0]], "relaxed_in": "r²SCAN", "starting_structure": "an ordered model of a disordered alloy, made by putting other elements into a structure from the Materials Project or the Crystallography Open Database and relaxing it with the learned potential PET-OMat"}, "values": {"mean_linear_expansion_at_300_K_1e-6_per_K": null}, "ground_state": {"method": "r²SCAN", "program": "our DFT code", "energy_above_hull_meV_per_atom": 570, "magnetic_order": "none"}, "notes_on_the_results": {"notes": ["No expansion was calculated, since the quasi-harmonic approximation needs every phonon to be real.", "The imaginary modes weren't calculated again with more k-points, although too few can make one where the bands are steep.", "There are imaginary modes at 5 of the 5 wavevectors that were calculated. The lowest calculated mode is 307i cm⁻¹ at M. It has 100% of its kinetic energy on N. N moves furthest. So the crystal, as calculated, would distort at 0 K."]}, "run_times": {"this_property": ["Our DFT code, r²SCAN single point (8 atoms, 1,024 k-points): 5 s on 4 vCPUs (AMD EPYC).", "Our DFT code, r²SCAN single point, 13 runs: from 12 s (8 atoms, 1,024 k-points) to 83 s (32 atoms, 256 k-points) on 16 vCPUs, summing to 7.7 min.", "phonopy, phonon spectrum and thermal properties from given force constants (8 atoms): 2 s on 4 vCPUs (AMD EPYC).", "phonopy, phonon density of states from given force constants (8 atoms): 1 s on 4 vCPUs (Intel Xeon).", "Together these used 2.0 vCPU-hours."]}}